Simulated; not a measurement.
{"material": "W on O-terminated diamond(110)", "family": "contacts to diamond", "design": {"semiconductor": "diamond", "face": "(110)", "contact": "W", "termination": "O"}, "name": "W on O-terminated diamond(110)", "semiconductor": "diamond", "semiconductor_face": "(110)", "contact": "W", "contact_structure": "bcc", "contact_space_group": "Im-3m", "spin": "none, so any magnetic order is left out", "terminating_element": "O", "segregated_element": null, "method": "Periodic cells of alternating semiconductor and contact, each with two interfaces and its own orientation of the contact, which takes the strain. The learned potential PET-MAD chose each cell's endings and arrangement. Our DFT code then relaxed all but the semiconductor's middle in r²SCAN (PAW, 480 eV). A barrier joins r²SCAN's Fermi level to the bulk's HSE06 band edges through the electrostatic potential in that middle, with spin–orbit coupling in the valence edge. It and the interface energy are means of the cell's two interfaces. The interface energy is against the bulk semiconductor and the strained contact, whose strain energy is the learned potential's, at the chemical potentials given, which are in the middle of any range that is left free, and against the pure element for any added atoms. That with no reservoir has each cell at the potentials that favour it least, of those that the two crystals allow. A relaxation has settled once its forces are under 0.12 eV/Å and the next step promises under 0.03 eV, or once they are under 0.35 eV/Å and two steps have gained under 0.03 eV.", "check_against_measurements": {"summary": "This method failed its comparison with measurements on such contacts. Against published hole barriers of 38 contacts on bare or terminated diamond, it was 0.62 eV off (root mean square), and 0.31 eV too high on average. The difference between two contacts or terminations was 0.66 eV off, which ties with the 0.67 eV of predicting none. Compounds and interface energies are unchecked. That comparison came before terminated faces were made to keep their order, and a rerun of most of those cases was no better. The calculated gap is 5.30 eV, against a measured 5.47 (as quoted by Baumann and Nemanich, Journal of Applied Physics 83, 2072, 1998). So these values are this method's, and aren't known to be a real contact's.", "properties": {}}, "notes": ["with one cell, the barrier is that of the arrangement found, and another search could give a different one", "the interface energy includes the added atoms' binding, against their own gas or crystal, so it can be negative", "every interface is clean and at 0 K; the search lets the outer 3 to 4 Å of each crystal mix, which for a reactive metal can take up most or all of the contact, as that may be only 11 Å thick", "the search is short and can miss the lowest arrangement, and the barriers have no image lowering or band bending", "the k-mesh is shifted to leave out the zone's centre, so states at a band's very edge aren't sampled; a negative barrier means that the Fermi level lies in the band, and its size is rough", "VASP supplied the band edges' small steps from the k-mesh to the true extrema, and the spin–orbit shift", "each face has one terminating atom for each of its outer atoms, and the search favoured arrangements that keep that layer on it under the contact"], "electron_barrier_eV": 3.01, "hole_barrier_eV": 2.29, "hse06_band_gap_eV": 5.3, "interface_energy_J_per_m2": -0.44, "interface_energy_with_no_reservoir_J_per_m2": -0.44, "values_are": "means over the cells", "cells_without_a_result": 0, "barrier_standard_error_eV": 0.52, "barrier_standard_error_is": "from the 0.52 eV by which such a contact's cells usually scatter", "chemical_potentials_against_the_elements_eV": {"C": 0.0, "W": 0.0}, "cells": [{"contact_face": "(110)", "contact_strains_percent": [-2.7, -2.7], "area_angstrom2": 26.9, "formula": "C96O12W24", "electron_barrier_eV": 3.01, "hole_barrier_eV": 2.29, "interface_energy_J_per_m2": -0.44, "k_mesh": [6, 4, 1], "largest_force_eV_per_angstrom": 0.231, "relaxation_settled": true, "thickest_mixed_layer_angstrom": 0.0, "contact_atoms": 24, "contact_atoms_over_3.6_angstrom_from_the_semiconductors": 16, "structure_from_the_learned_potential": {"lattice_angstrom": [[2.518, 3.561, 0.0], [-5.035, 3.561, 0.0], [1.268, -0.477, 36.042]], "species": ["W", "W", "W", "W", "W", "W", "W", "W", "O", "O", "O", "O", "O", "O", "C", "C", "C", "C", "C", "C", "C", "C", "C", "C", "C", "C", "C", "C", "C", "C", "C", "C", "C", "C", "C", "C", "C", "C", "C", "C", "C", "C", "C", "C", "C", "C", "C", "C", "C", "C", "C", "C", "C", "C", "C", "C", "C", "C", "C", "C", "C", "C", "C", "C", "C", "C", "C", "C", "C", "C", "C", "C", "C", "C", "C", "C", "C", "C", "C", "C", "C", "C", "C", "C", "C", "C", "C", "C", "C", "C", "C", "C", "C", "C", "C", "C", "C", "C", "C", "C", "C", "C", "C", "C", "C", "C", "C", "C", "C", "C", "O", "O", "O", "O", "O", "O", "W", "W", "W", "W", "W", "W", "W", "W", "W", "W", "W", "W", "W", "W", "W", "W"], "cartesian_positions_angstrom": [[1.256, 3.784, -14.608], [-1.294, 2.912, -14.595], [-3.803, 4.689, -14.588], [-1.268, 5.574, -14.572], [0.075, 4.595, -12.287], [-0.131, 2.085, -12.286], [-2.51, 6.418, -12.271], [-2.555, 3.853, -12.26], [-3.671, 5.19, -11.017], [-1.337, 5.185, -10.985], [-1.305, 1.525, -10.784], [-0.077, 3.33, -10.604], [-4.981, 3.519, -10.396], [-2.525, 3.429, -10.385], [1.275, 1.852, -9.446], [-1.282, 5.387, -9.42], [-1.268, 1.83, -9.414], [-0.0, 2.677, -9.409], [-2.511, 6.251, -9.354], [-2.535, 2.652, -9.331], [-1.273, 4.417, -8.21], [1.256, 4.432, -8.198], [-3.775, 4.436, -8.198], [-0.004, 3.568, -8.18], [-5.036, 3.567, -8.134], [-2.53, 3.553, -8.129], [-1.262, 5.337, -6.923], [-1.259, 1.784, -6.929], [-3.777, 5.349, -6.924], [0.001, 2.672, -6.924], [-2.524, 2.668, -6.897], [-2.514, 6.236, -6.901], [-1.256, 4.444, -5.664], [0.003, 3.559, -5.666], [-3.782, 4.45, -5.66], [-1.259, 0.89, -5.667], [-2.523, 3.561, -5.652], [-5.037, 3.559, -5.65], [1.256, 1.785, -4.405], [-0.002, 2.674, -4.405], [-1.259, 1.78, -4.406], [-2.518, 2.671, -4.4], [-1.259, 5.341, -4.403], [-2.518, 6.231, -4.399], [-2.518, 3.561, -3.147], [-1.259, 4.451, -3.147], [-2.518, 7.121, -3.147], [-3.777, 4.451, -3.147], [0.0, 3.561, -3.147], [-1.259, 0.89, -3.147], [-1.259, 5.341, -1.888], [-2.518, 2.67, -1.888], [-3.777, 5.341, -1.888], [-2.518, 6.231, -1.888], [-1.259, 1.78, -1.888], [0.0, 2.67, -1.888], [-2.518, 3.561, -0.629], [-1.259, 4.451, -0.629], [-2.518, 7.121, -0.629], [-3.777, 4.451, -0.629], [0.0, 3.561, -0.629], [1.259, 4.451, -0.629], [-1.259, 5.341, 0.629], [-2.518, 2.67, 0.629], [-3.777, 5.341, 0.629], [-2.518, 6.231, 0.629], [-1.259, 1.78, 0.629], [0.0, 2.67, 0.629], [-2.518, 3.561, 1.888], [-1.259, 4.451, 1.888], [-2.518, 7.121, 1.888], [-3.777, 4.451, 1.888], [0.0, 3.561, 1.888], [1.259, 4.451, 1.888], [-1.259, 5.341, 3.147], [-2.518, 2.67, 3.147], [-3.777, 5.341, 3.147], [-2.518, 6.231, 3.147], [-1.259, 1.78, 3.147], [0.0, 2.67, 3.147], [-0.002, -0.005, 4.403], [-0.002, 3.557, 4.401], [1.257, 4.448, 4.404], [-3.778, 4.446, 4.403], [-2.523, 3.552, 4.41], [-1.265, 4.445, 4.402], [-2.528, 6.225, 5.651], [-0.001, 2.672, 5.653], [-2.52, 2.664, 5.671], [-1.258, 1.782, 5.666], [1.252, 1.774, 5.666], [-1.266, 5.341, 5.659], [0.0, 3.557, 6.9], [-2.526, 7.116, 6.896], [-2.519, 3.561, 6.925], [-1.26, 4.45, 6.922], [-1.264, 0.89, 6.924], [-3.782, 4.44, 6.934], [0.006, 2.672, 8.133], [-2.526, 6.225, 8.131], [-2.528, 2.661, 8.181], [-1.269, 5.355, 8.197], [1.255, 1.794, 8.204], [-1.257, 1.812, 8.211], [0.01, 3.576, 9.332], [-2.534, 7.099, 9.352], [-2.53, 3.554, 9.407], [-1.259, 4.393, 9.411], [1.272, 4.405, 9.417], [-3.805, 4.379, 9.447], [-0.007, 2.791, 10.378], [-2.582, 6.269, 10.395], [-2.447, 2.893, 10.597], [-1.222, 4.696, 10.785], [-1.186, 1.041, 10.989], [-3.886, 4.595, 11.012], [0.024, 2.372, 12.26], [-2.537, 6.926, 12.272], [-2.4, 4.136, 12.285], [-0.083, 5.183, 12.29], [1.249, 4.21, 14.579], [-3.767, 5.095, 14.594], [-1.242, 3.311, 14.602], [-1.274, 6.0, 14.613], [-2.521, 4.208, 16.882], [-2.522, 6.879, 16.879], [-0.004, 2.427, 16.877], [-0.003, 5.098, 16.88], [-3.782, 5.098, 19.166], [1.252, 4.208, 19.169], [-1.265, 3.318, 19.171], [-1.264, 5.987, 19.169]]}, "structure_relaxed_in_r2scan": {"lattice_angstrom": [[2.518, 3.561, 0.0], [-5.035, 3.561, 0.0], [1.272, -0.607, 36.028]], "species": ["W", "W", "W", "W", "W", "W", "W", "W", "O", "O", "O", "O", "O", "O", "C", "C", "C", "C", "C", "C", "C", "C", "C", "C", "C", "C", "C", "C", "C", "C", "C", "C", "C", "C", "C", "C", "C", "C", "C", "C", "C", "C", "C", "C", "C", "C", "C", "C", "C", "C", "C", "C", "C", "C", "C", "C", "C", "C", "C", "C", "C", "C", "C", "C", "C", "C", "C", "C", "C", "C", "C", "C", "C", "C", "C", "C", "C", "C", "C", "C", "C", "C", "C", "C", "C", "C", "C", "C", "C", "C", "C", "C", "C", "C", "C", "C", "C", "C", "C", "C", "C", "C", "C", "C", "C", "C", "C", "C", "C", "C", "O", "O", "O", "O", "O", "O", "W", "W", "W", "W", "W", "W", "W", "W", "W", "W", "W", "W", "W", "W", "W", "W"], "cartesian_positions_angstrom": [[1.266, 3.857, -14.608], [-1.28, 2.981, -14.607], [-3.791, 4.76, -14.562], [-1.263, 5.646, -14.574], [0.063, 4.715, -12.315], [-0.113, 2.179, -12.273], [-2.535, 6.5, -12.248], [-2.493, 3.896, -12.256], [-3.661, 5.227, -11.025], [-1.344, 5.202, -10.983], [-1.289, 1.551, -10.781], [-0.06, 3.382, -10.574], [-4.97, 3.554, -10.377], [-2.532, 3.467, -10.37], [1.282, 1.858, -9.457], [-1.274, 5.386, -9.437], [-1.264, 1.844, -9.425], [0.01, 2.691, -9.413], [-2.5, 6.261, -9.36], [-2.537, 2.666, -9.343], [-1.264, 4.421, -8.221], [1.266, 4.44, -8.206], [-3.769, 4.445, -8.215], [0.009, 3.573, -8.181], [-5.029, 3.572, -8.138], [-2.526, 3.558, -8.134], [-1.259, 5.346, -6.934], [-1.254, 1.785, -6.933], [-3.775, 5.352, -6.938], [0.003, 2.677, -6.927], [-2.516, 2.672, -6.904], [-2.515, 6.237, -6.909], [-1.261, 4.45, -5.672], [-0.0, 3.564, -5.666], [-3.776, 4.454, -5.67], [-1.26, 0.894, -5.667], [-2.519, 3.558, -5.654], [-5.036, 3.565, -5.66], [1.261, 1.783, -4.407], [0.002, 2.672, -4.408], [-1.255, 1.781, -4.404], [-2.515, 2.67, -4.402], [-1.256, 5.341, -4.406], [-2.515, 6.234, -4.406], [-2.518, 3.561, -3.147], [-1.259, 4.451, -3.147], [-2.518, 7.121, -3.147], [-3.777, 4.451, -3.147], [0.0, 3.561, -3.147], [-1.259, 0.89, -3.147], [-1.259, 5.341, -1.888], [-2.518, 2.67, -1.888], [-3.777, 5.341, -1.888], [-2.518, 6.231, -1.888], [-1.259, 1.78, -1.888], [0.0, 2.67, -1.888], [-2.518, 3.561, -0.629], [-1.259, 4.451, -0.629], [-2.518, 7.121, -0.629], [-3.777, 4.451, -0.629], [0.0, 3.561, -0.629], [1.259, 4.451, -0.629], [-1.259, 5.341, 0.629], [-2.518, 2.67, 0.629], [-3.777, 5.341, 0.629], [-2.518, 6.231, 0.629], [-1.259, 1.78, 0.629], [0.0, 2.67, 0.629], [-2.518, 3.561, 1.888], [-1.259, 4.451, 1.888], [-2.518, 7.121, 1.888], [-3.777, 4.451, 1.888], [0.0, 3.561, 1.888], [1.259, 4.451, 1.888], [-1.259, 5.341, 3.147], [-2.518, 2.67, 3.147], [-3.777, 5.341, 3.147], [-2.518, 6.231, 3.147], [-1.259, 1.78, 3.147], [0.0, 2.67, 3.147], [0.0, 0.002, 4.402], [-0.003, 3.564, 4.4], [1.257, 4.452, 4.408], [-3.777, 4.453, 4.411], [-2.519, 3.563, 4.406], [-1.262, 4.454, 4.408], [-2.517, 6.235, 5.657], [0.001, 2.676, 5.653], [-2.52, 2.673, 5.666], [-1.259, 1.787, 5.67], [1.261, 1.783, 5.672], [-1.26, 5.341, 5.672], [0.007, 3.562, 6.903], [-2.518, 7.116, 6.912], [-2.517, 3.556, 6.929], [-1.258, 4.444, 6.934], [-1.253, 0.89, 6.932], [-3.776, 4.44, 6.936], [0.012, 2.676, 8.134], [-2.521, 6.22, 8.141], [-2.523, 2.659, 8.181], [-1.262, 5.352, 8.206], [1.254, 1.788, 8.213], [-1.248, 1.811, 8.222], [0.022, 3.569, 9.344], [-2.529, 7.098, 9.358], [-2.523, 3.542, 9.412], [-1.251, 4.39, 9.427], [1.278, 4.409, 9.439], [-3.793, 4.379, 9.459], [0.018, 2.768, 10.371], [-2.581, 6.248, 10.376], [-2.451, 2.855, 10.574], [-1.224, 4.682, 10.783], [-1.17, 1.036, 10.986], [-3.888, 4.571, 11.026], [-0.022, 2.34, 12.258], [-2.497, 6.858, 12.249], [-2.402, 4.057, 12.274], [-0.059, 5.081, 12.318], [1.265, 4.152, 14.576], [-3.759, 5.037, 14.563], [-1.235, 3.256, 14.609], [-1.264, 5.94, 14.61], [-2.511, 4.152, 16.88], [-2.508, 6.822, 16.866], [0.007, 2.368, 16.872], [0.01, 5.042, 16.877], [-3.768, 5.04, 19.15], [1.264, 4.15, 19.153], [-1.251, 3.262, 19.157], [-1.253, 5.93, 19.163]]}}], "run_times": ["structure search with the learned potential PET-MAD, 2 runs (132 to 149 atoms): 616 to 778 s each on 16 vCPUs (Intel Xeon).", "r²SCAN relaxation in our DFT code (132 atoms): 265 s on 16 vCPUs (AMD EPYC).", "r²SCAN single point in our DFT code (132 atoms): 422 s on 16 vCPUs (Intel Xeon)."]}